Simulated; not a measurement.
{"formula": "SiC", "crystal": "3C-SiC", "space_group": "F-43m", "property": "how much a point defect lowers the lattice thermal conductivity", "of": {"defect": "P on C's site", "site": "4c (0.25, 0.25, 0.25)", "charge": 1, "unpaired_electrons": 0, "guest's_distance_from_that_site_in_r²SCAN_Å": 0.0, "masses_amu": {"P": 31.0, "C": 12.0}, "1e20_per_cm3_as_percent_of_the_atoms": 0.1}, "series": ["Defects on C's site in 3C-SiC, at a charge of +1, as scatterers of heat", "P on C's site in 3C-SiC, at each charge, as a scatterer of heat", "P on C's site in different crystals, at a charge of +1, as a scatterer of heat"], "method": {"programs": "VASP 6.6.1 for the forces, phono3py 4.13 for three-phonon scattering and the Boltzmann equation, FourPhonon 1.3 for four-phonon scattering, and our own scripts for the sum over the three lowest branches, isotope scattering (by Tamura's formula), relaxations, force constants and T-matrix", "steps": ["The defect's spin and starting structure were taken from a separate search of ours in VASP, among several structures. By that search's energies in r²SCAN, set against HSE06's band edges, this is its stable charge for Fermi levels from 0 to 2.19 eV above the valence-band top, in a gap of 2.23 eV.", "It was relaxed in r²SCAN in supercells of 64 and 216 sites, and from r²SCAN's structure in HSE06 and in PBEsol in 64, each at that method's own lattice constants, in a uniform background charge. Since one k-point can distort a defect in the small supercell, r²SCAN relaxed it there with 4 symmetric ones, and the force that one alone then leaves was taken out of the other two methods' relaxations. Its distances and stretching constants are given for the large supercell in r²SCAN, and for the small one in the other two.", "In each of those, force constants were calculated for the guest and its first neighbours, and for any far-moved or spin-bearing atoms and their neighbours, by moves of ±0.02 Å, with symmetry used for equivalent atoms. In r²SCAN's small supercell that was done for the nearest 17 atoms, out to about the second neighbours, and every method takes the outer ones' part from there. HSE06 and PBEsol take the change from the small supercell to the large one from r²SCAN. Further out, to about 8 Å, the change in the force constants comes from the defect's strain and the pure crystal's third-order constants.", "Each phonon's rate of scattering is the T-matrix's, which holds to all orders for one defect in an endless crystal (after Mingo and others, 2010). It's averaged over the defect's orientations, multiplied by the concentration, and added to the phonon's other rates. A rate that is given for a frequency is a weighted mean over the phonons within about 12% of it, each scaled to it as the fourth power (or within about 20% and as the square, for the pure crystal's). So near a sharp resonance it can be far from the rate at that very frequency. Mass and bonds interfere, so their separate parts don't add up to the whole. A resonance here is a frequency at which one scattering channel's phase shift rises through an odd multiple of π/2, where that channel scatters as strongly as it can. It may be sharp or very broad, and is counted only if the shift goes on by at least 0.1π before it falls back. The shifts are found with the crystal's spectrum smoothed over about 0.2% of its highest frequency, so a resonance that needs a sharper feature of that spectrum, such as a flat band's edge, isn't counted. In 200 tests on coarser grids of frequencies and wavevectors, 96% gave the same result within 3%. In the others the lowest resonance moved by up to 60%, or was found on only one grid.", "The pure crystal was relaxed in each method, at 0 K and with no thermal expansion. HSE06's was relaxed in r²SCAN with the hybrid's change in the forces and stress added, as found in a supercell of 64 atoms.", "Its harmonic force constants come from moving each atom by ±0.02 Å, in r²SCAN in a supercell of 216 atoms. HSE06's and PBEsol's are those, plus the method's own difference from r²SCAN in 64 atoms. Each supercell has one k-point, away from Γ, and a cutoff of 420 eV. The dipoles' long-range part has VASP's Born charges in PBEsol, and the electronic permittivity in r²SCAN from our DFT code. It's multiplied by 1.02 in HSE06 and 0.92 in PBEsol, as fitted to their distant force constants.", "Its third- and fourth-order constants were fitted to the forces in small, randomly shaken supercells, in r²SCAN and in PBEsol. HSE06 has no fit of its own. It takes r²SCAN's, with the third order multiplied by 1.02, the ratio of the two methods' cubic forces in one shaken supercell.", "The conductivity is the lattice's alone, with three-phonon, four-phonon and natural isotope scattering, and is a mean over directions unless one is named. Relaxation times were summed over a mesh of 29,791 wavevectors, except in the three lowest branches, which our own script summed over 6,000 distinct ones that crowd towards Γ. There the three- and four-phonon rates are interpolated, with the three-phonon ones near Γ calculated on meshes two and four times as fine. For longer waves than were calculated, both are taken to fall as the square of the frequency. What the full solution of the Boltzmann equation adds to the relaxation times' result was taken from a mesh of 9,261 wavevectors, and the tunnelling between branches was added."], "known_error": "This method missed our pass mark against measurements at 300 K. For 11 impurities that give few free carriers, r²SCAN's added thermal resistivity is typically off by a factor of 1.6, either way, where the mark was 1.5. The worst three are off by 2.5 to 3, and the conductivity itself typically by 22%. Of 21 pairs of their samples that differ clearly, 15 are in the right order. A twelfth impurity gave no result. It's much worse for dopants that give free carriers. For five in Si, 3C-SiC and GaN, the measured added resistivity is typically four times r²SCAN's, and can be far more, probably because the carriers' own scattering is left out. So these values aren't those of a crystal with that many free carriers. The change in the force constants is cut off beyond the nearest atoms, in every method alike. Against r²SCAN's own forces for a frozen sound wave, on ten dopants, that put the bonds' part of the scattering off by about 10% in the middle of the acoustic band, and by a typical factor of 1.5 (2.7 at worst) at the lowest frequencies tested, either way. Against published calculations of 12 defects, r²SCAN's added resistivity is within 40% for nine. For three shallow dopants it's about two to four times smaller than theirs, which we haven't explained."}, "results": {"r²SCAN": {"mean_conductivity_at_300_K_without_free_carriers_W_per_m_K": {"pure": 477, "1e17 per cm³": 476, "1e18 per cm³": 470, "1e19 per cm³": 428, "1e20 per cm³": 302, "1e21 per cm³": 158}, "defects_per_cm3_that_lower_it_by": {"a tenth": 9.7e+18, "half": 2.6e+20}, "with_1e20_defects_per_cm3": {"fall_at_300_K_percent": 37, "added_thermal_resistivity_at_300_K_m_K_per_kW": 1.2, "conductivity_at_300_K_with_part_of_the_scattering_W_per_m_K": {"the change of mass alone": 374, "the change of the bonds alone": 358}, "other_conductivities_W_per_m_K": {"at 200 K": {"pure": 921, "with_defects": 512}, "at 400 K": {"pure": 317, "with_defects": 218}, "at 600 K": {"pure": 190, "with_defects": 144}, "with boundaries that limit free paths to 20 nm, at 300 K": {"pure": 37.9, "with_defects": 31.8}, "with boundaries that limit free paths to 100 nm, at 300 K": {"pure": 115, "with_defects": 76.6}, "with boundaries that limit free paths to 1000 nm, at 300 K": {"pure": 282, "with_defects": 158}}, "below_which_half_of_the_heat_is_carried_by_relaxation_times_at_300_K": {"frequency_THz": {"pure": 5.7}, "free_path_nm": {"pure": 470}}, "mean_scattering_rates_of_phonons_at_300_K_per_ns": {"2 THz": {"by_the_defects": 0.057, "by_their_mass_alone": 0.031, "by_their_bonds_alone": 0.024, "in_the_pure_crystal": 1.9}, "3 THz": {"by_the_defects": 0.34, "by_their_mass_alone": 0.17, "by_their_bonds_alone": 0.15, "in_the_pure_crystal": 9.2}, "4 THz": {"by_the_defects": 1.4, "by_their_mass_alone": 0.63, "by_their_bonds_alone": 0.59, "in_the_pure_crystal": 8.1}, "6 THz": {"by_the_defects": 19, "by_their_mass_alone": 4.9, "by_their_bonds_alone": 4.8, "in_the_pure_crystal": 25}, "8 THz": {"by_the_defects": 140, "by_their_mass_alone": 26, "by_their_bonds_alone": 45, "in_the_pure_crystal": 28}, "12 THz": {"by_the_defects": 60, "by_their_mass_alone": 16, "by_their_bonds_alone": 49, "in_the_pure_crystal": 100}}}, "lowest_resonance": "none up to 13 THz, below which over 90% of the pure crystal's heat is carried", "the_guest's_neighbours": [{"to": "4 Si", "distance_Å": 2.14, "stretching_constant_eV_per_Å2": 14.3}], "C's_neighbours_in_the_pure_crystal": [{"to": "4 Si", "distance_Å": 1.89, "stretching_constant_eV_per_Å2": 10.0}], "principal_stiffnesses_against_moving_that_atom_alone_eV_per_Å2": {"P": [26.5, 26.5, 26.5], "C in the pure crystal": [25.4, 25.4, 25.4]}}, "HSE06": {"mean_conductivity_at_300_K_without_free_carriers_W_per_m_K": {"pure": 517, "1e17 per cm³": 516, "1e18 per cm³": 509, "1e19 per cm³": 461, "1e20 per cm³": 316, "1e21 per cm³": 159}, "defects_per_cm3_that_lower_it_by": {"a tenth": 8.9e+18, "half": 2.2e+20}, "with_1e20_defects_per_cm3": {"fall_at_300_K_percent": 39, "added_thermal_resistivity_at_300_K_m_K_per_kW": 1.2, "conductivity_at_300_K_with_part_of_the_scattering_W_per_m_K": {"the change of mass alone": 401, "the change of the bonds alone": 375}, "other_conductivities_W_per_m_K": {"at 200 K": {"pure": 986, "with_defects": 524}, "at 400 K": {"pure": 344, "with_defects": 230}, "at 600 K": {"pure": 207, "with_defects": 153}, "with boundaries that limit free paths to 20 nm, at 300 K": {"pure": 39.1, "with_defects": 32.6}, "with boundaries that limit free paths to 100 nm, at 300 K": {"pure": 121, "with_defects": 79.1}, "with boundaries that limit free paths to 1000 nm, at 300 K": {"pure": 305, "with_defects": 165}}, "below_which_half_of_the_heat_is_carried_by_relaxation_times_at_300_K": {"frequency_THz": {"pure": 5.8}, "free_path_nm": {"pure": 510}}, "mean_scattering_rates_of_phonons_at_300_K_per_ns": {"2 THz": {"by_the_defects": 0.061, "by_their_mass_alone": 0.031, "by_their_bonds_alone": 0.028, "in_the_pure_crystal": 1.9}, "3 THz": {"by_the_defects": 0.37, "by_their_mass_alone": 0.17, "by_their_bonds_alone": 0.17, "in_the_pure_crystal": 8.5}, "4 THz": {"by_the_defects": 1.6, "by_their_mass_alone": 0.63, "by_their_bonds_alone": 0.67, "in_the_pure_crystal": 7.4}, "6 THz": {"by_the_defects": 23, "by_their_mass_alone": 5.0, "by_their_bonds_alone": 5.6, "in_the_pure_crystal": 22}, "8 THz": {"by_the_defects": 140, "by_their_mass_alone": 26, "by_their_bonds_alone": 54, "in_the_pure_crystal": 28}, "12 THz": {"by_the_defects": 62, "by_their_mass_alone": 16, "by_their_bonds_alone": 51, "in_the_pure_crystal": 91}}}, "lowest_resonance": "none up to 13 THz, below which over 90% of the pure crystal's heat is carried", "the_guest's_neighbours": [{"to": "4 Si", "distance_Å": 2.13, "stretching_constant_eV_per_Å2": 15.3}], "C's_neighbours_in_the_pure_crystal": [{"to": "4 Si", "distance_Å": 1.88, "stretching_constant_eV_per_Å2": 10.5}], "principal_stiffnesses_against_moving_that_atom_alone_eV_per_Å2": {"P": [26.8, 26.8, 26.8], "C in the pure crystal": [26.1, 26.1, 26.1]}}, "PBEsol": {"mean_conductivity_at_300_K_without_free_carriers_W_per_m_K": {"pure": 463, "1e17 per cm³": 462, "1e18 per cm³": 456, "1e19 per cm³": 414, "1e20 per cm³": 282, "1e21 per cm³": 140}, "defects_per_cm3_that_lower_it_by": {"a tenth": 9.3e+18, "half": 2.1e+20}, "with_1e20_defects_per_cm3": {"fall_at_300_K_percent": 39, "added_thermal_resistivity_at_300_K_m_K_per_kW": 1.4, "conductivity_at_300_K_with_part_of_the_scattering_W_per_m_K": {"the change of mass alone": 363, "the change of the bonds alone": 335}, "other_conductivities_W_per_m_K": {"at 200 K": {"pure": 892, "with_defects": 469}, "at 400 K": {"pure": 306, "with_defects": 205}, "at 600 K": {"pure": 182, "with_defects": 136}, "with boundaries that limit free paths to 20 nm, at 300 K": {"pure": 37.5, "with_defects": 31.1}, "with boundaries that limit free paths to 100 nm, at 300 K": {"pure": 113, "with_defects": 74.2}, "with boundaries that limit free paths to 1000 nm, at 300 K": {"pure": 279, "with_defects": 152}}, "below_which_half_of_the_heat_is_carried_by_relaxation_times_at_300_K": {"frequency_THz": {"pure": 5.5}, "free_path_nm": {"pure": 510}}, "mean_scattering_rates_of_phonons_at_300_K_per_ns": {"2 THz": {"by_the_defects": 0.074, "by_their_mass_alone": 0.036, "by_their_bonds_alone": 0.035, "in_the_pure_crystal": 2.6}, "3 THz": {"by_the_defects": 0.47, "by_their_mass_alone": 0.2, "by_their_bonds_alone": 0.21, "in_the_pure_crystal": 8.7}, "4 THz": {"by_the_defects": 2.1, "by_their_mass_alone": 0.76, "by_their_bonds_alone": 0.86, "in_the_pure_crystal": 7.2}, "6 THz": {"by_the_defects": 45, "by_their_mass_alone": 6.5, "by_their_bonds_alone": 8.2, "in_the_pure_crystal": 25}, "8 THz": {"by_the_defects": 130, "by_their_mass_alone": 29, "by_their_bonds_alone": 76, "in_the_pure_crystal": 32}, "12 THz": {"by_the_defects": 52, "by_their_mass_alone": 14, "by_their_bonds_alone": 39, "in_the_pure_crystal": 100}}}, "lowest_resonance": "none up to 13 THz, below which over 90% of the pure crystal's heat is carried", "the_guest's_neighbours": [{"to": "4 Si", "distance_Å": 2.14, "stretching_constant_eV_per_Å2": 14.3}], "C's_neighbours_in_the_pure_crystal": [{"to": "4 Si", "distance_Å": 1.89, "stretching_constant_eV_per_Å2": 10.1}], "principal_stiffnesses_against_moving_that_atom_alone_eV_per_Å2": {"P": [24.6, 24.6, 24.6], "C in the pure crystal": [24.3, 24.3, 24.3]}}}, "agreement": "At 300 K, 1e20 of these defects per cm³ lower the mean conductivity by 37% in r²SCAN, 39% in HSE06 and 39% in PBEsol. So the methods agree closely on the added resistivity, whose largest value is 1.14 times the smallest. Beside that of the C that it replaces, the guest's mean stiffness is 5% higher in r²SCAN, 3% higher in HSE06 and 1% higher in PBEsol. In every method the changes of mass and of the bonds scatter about equally. None of them has a resonance in the range that was searched.", "structure": {"host": {"cell_in_Å": {"r²SCAN": {"a": 4.354}, "HSE06": {"a": 4.344}, "PBEsol": {"a": 4.358}}, "sites_in_r²SCAN": [["Si", "4a", 0.0, 0.0, 0.0], ["C", "4c", 0.25, 0.25, 0.25]], "starting_structure": "a measured one from the Crystallography Open Database"}, "the_guest's_place_in_r²SCAN_as_fractions_of_the_cell": [0.25, 0.25, 0.25], "nearby_atoms_in_r²SCAN_in_Å_from_the_guest_with_x_along_a_and_y_in_the_plane_of_a_and_b": [["P", 0.0, 0.0, 0.0], ["Si", -1.24, -1.24, -1.24], ["Si", 1.24, 1.24, -1.24], ["Si", 1.24, -1.24, 1.24], ["Si", -1.24, 1.24, 1.24], ["C", 2.22, 2.22, 0.0], ["C", -2.22, -2.22, 0.0], ["C", -2.22, 0.0, -2.21], ["C", 0.0, 2.22, -2.22], ["C", 2.21, 0.0, 2.22], ["C", 0.0, -2.22, 2.22], ["C", 2.21, -2.22, 0.0], ["C", 0.0, -2.22, -2.21], ["C", 2.22, 0.0, -2.22], ["C", -2.22, 2.21, 0.0], ["C", -2.22, 0.0, 2.22], ["C", 0.0, 2.21, 2.22]]}, "notes": {"on all the methods": ["These values are for this defect alone, spread at random, with no clusters or precipitates. The higher concentrations may be far more than the crystal can dissolve.", "A charged defect comes with free carriers or with other defects that balance its charge, and their own scattering is left out, as is any heat that carriers conduct. For a shallow dopant, the free carriers can scatter more than the dopant does.", "The charge's pull on the ions is included only within the supercell. In 16 tests in r²SCAN, carrying it on to 11 Å by Coulomb's law typically raised the added resistivity by about 10% (from −4 to +21%), so it's probably a little low here, unless other charges screen that pull. The rates at the lowest frequencies typically rose by half, and at most nearly threefold, while some others fell. In 56 more tests it moved the lowest resonance by over 10% in about a tenth, and at most by a factor of two.", "Spin–orbit coupling is left out.", "In r²SCAN, the added resistivity at 1e20 per cm³ changes by 3.7% without the finest mesh of wavevectors, by relaxation times, and by 0.69% if the second neighbours' own force constants come from the strain alone.", "The pure crystal's own force constants and scattering rates were calculated once beforehand, in 93 core-hours, which the runs below leave out.", "VASP prints its BRMIX warning once in a charged cell's first, rough run, since that starts from neutral atoms' density. That one is harmless."]}, "run_times": ["r²SCAN relaxation in VASP, 2 runs (64 to 216 atoms): 151 to 653 s each on 32 vCPUs (AMD EPYC).", "r²SCAN relaxation in VASP (64 atoms): 31 s on 16 vCPUs (AMD EPYC).", "r²SCAN force constants in VASP (64 atoms): 375 s on 16 vCPUs (Intel Xeon).", "the change in the force constants, and the supercell's stability, 4 runs: 1 to 3 s each on 4 vCPUs (Intel Xeon).", "r²SCAN force constants in VASP, 2 runs (216 atoms): 643 to 775 s each on 32 vCPUs (AMD EPYC, Intel Xeon).", "the T-matrix, and the Boltzmann equation in phono3py, 3 runs: 377 to 418 s each on 16 vCPUs (AMD EPYC).", "the scattering's phase shifts, for any resonances, 3 runs: 59 to 97 s each on 16 vCPUs (AMD EPYC, Intel Xeon).", "HSE06 relaxation in VASP (64 atoms): 134 s on 16 vCPUs (AMD EPYC).", "HSE06 force constants in VASP (64 atoms): 560 s on 16 vCPUs (AMD EPYC).", "PBEsol relaxation in VASP (64 atoms): 40 s on 16 vCPUs (AMD EPYC).", "PBEsol force constants in VASP (64 atoms): 159 s on 16 vCPUs (Intel Xeon)."]}